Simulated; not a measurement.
{"formula": "CsCeSiS4", "space_group": "Pnma", "property": "lattice thermal conductivity", "of": {"temperature_K": 300}, "method": {"name": "the phonons' Boltzmann equation by relaxation times, with three-phonon and isotope scattering but none by spins, and wave-like tunnelling between branches, on forces from r²SCAN+rVV10", "program": "The DFT code and phono3py 4.13, with our own scripts for the force constants", "known_error": "In our tests near 300 K, some in PBEsol, crystals that were too anharmonic for this method or had imaginary modes came out at 0.3 to 4 times the measured value."}, "notes": ["The crystal is taken as perfectly ordered, and any mixing of its elements on one kind of site, as in a solid solution, would usually lower the conductivity, and greatly if their masses differ widely.", "The forces are those of the ferromagnetic state that was calculated, at 0 K. Heat that the spins carry is left out, and so is their scattering of phonons. That scattering would lower the lattice's part, above all where the spins are disordered. In our test at 300 K, MnF₂, MnO and MnTe, and NiO and Fe₂O₃ with a U, came out at 0.7 to 1.4 times their measured conductivities, but Cr₂O₃ at 3.4 times.", "An element's sites are numbered in the order in which the structure lists them.", "The remaining notes are on the crystal's structure and ground state.", "r²SCAN leaves the 4f electron of trivalent Ce at the Fermi level, which can make an insulator a metal. A partly filled 4f shell has several states in r²SCAN, and a calculation can end in one that is up to 0.1 eV per atom above the lowest.", "r²SCAN+rVV10 can choose the wrong magnetic order, or give one to a crystal that really has none."], "caution": "Some of these results are doubtful; see the notes after them.", "structure": {"cell": {"a": 17.785, "b": 6.665, "c": 6.46}, "sites": [["Cs", "4c", 0.217, 0.25, 0.0082], ["Ce", "4c", 0.4769, 0.25, 0.2118], ["Si", "4c", 0.4124, 0.25, 0.7152], ["S", "4c", 0.0283, 0.25, 0.8676], ["S", "4c", 0.3421, 0.25, 0.4539], ["S", "8d", 0.1056, 0.4988, 0.4114]], "relaxed_in": "r²SCAN+rVV10", "starting_structure": "a calculated one from the Materials Project"}, "values": {"conductivity_W_per_m_K": null}, "ground_state": {"method": "r²SCAN+rVV10", "program": "dft", "energy_above_hull_meV_per_atom": 0, "magnetic_order": "ferromagnetic", "kind_of_order_is_decided_in_this_method": false}, "notes_on_the_results": {"notes": ["The conductivity isn't settled, since the fitted force constants give imaginary phonons, among them one of 60i cm⁻¹ at Γ, moving the atoms mostly along b, with 70% of its kinetic energy on S (58% on S1 and 11% on S3) and 27% on Ce, so the crystal is probably unstable at 0 K in this method.", "With the imaginary modes simply left out, phono3py gives 0.47 W/(m K) at 300 K, as a mean over directions, with principal values from 0.36 to 0.59. That is by relaxation times and tunnelling, and without four-phonon scattering. It may be far off, and counts as no value. In our test in DFT, five real crystals with modes of up to 110i cm⁻¹ came out at 0.3 to 1.9 times their measured conductivities.", "Its stability wasn't tested further by a spectrum from frozen waves.", "The remaining notes are on the crystal's structure and ground state.", "The magnetic order is undecided, since the lowest states are too close to rank with confidence.", "Beside the open 4f shell of trivalent Ce, the gap in r²SCAN+rVV10 usually opens at the 4f levels, and one of this size was typically a third of HSE06's in our tests."]}, "run_times": {"this_property": ["Drawing of randomly displaced supercells: 2 s on 4 vCPUs (AMD EPYC).", "r²SCAN+rVV10 single point, 54 runs (spin-polarised): from 81 s (112 atoms, 2 k-points) to 21 min (140 atoms, 4 k-points) on 16 vCPUs, summing to 4.2 h.", "PBEsol+U single point, 2 runs (28 atoms, 12 k-points, spin-polarised): 60 to 85 s each on 4 vCPUs (AMD EPYC).", "PBEsol+U single point (28 atoms, 60 k-points, spin-polarised): 58 s on 16 vCPUs (AMD EPYC).", "PBEsol+U search for the lowest filling of the orbitals (28 atoms, 9 k-points, spin-polarised, light settings): 40 s on 4 vCPUs (AMD EPYC).", "PBEsol+U relaxation (28 atoms, 12 k-points, spin-polarised, 9 steps): 2.0 min on 16 vCPUs (AMD EPYC).", "PBEsol+U single point with band energies, 3 runs (28 atoms, 60 k-points, spin-polarised): from 59 s (bands at 7 k-points) to 72 s (bands at 36 k-points) on 16 vCPUs (AMD EPYC), summing to 3.3 min.", "PBEsol+U DFPT permittivity and Born charges with their ground state (28 atoms, 18 k-points, 4×4×4 k-mesh for the field's response in a reduced basis, spin-polarised): 8.0 min on 16 vCPUs (AMD EPYC).", "phono3py, harmonic phonons, after a fit of force constants to given forces (28 atoms, 189 q-points): 90 s on 16 vCPUs (Intel Xeon).", "phono3py, phonon Boltzmann transport by relaxation times with three-phonon scattering, after a fit of force constants to given forces (28 atoms, 189 q-points): 2.3 min on 16 vCPUs (AMD EPYC).", "Together these used 72 vCPU-hours."]}}